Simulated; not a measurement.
{"formula": "Ta3SiC2", "space_group": "P6_3/mmc", "property": "relaxed structure and formation energy", "method": {"name": "r²SCAN", "program": "dft", "known_error": "On alloys and other crystals with few anions or none in our tests, it missed measured formation enthalpies by 0.05 eV per atom and volumes by 1.5% on average. Its competing phases and elements may have used any of our builds. Put on one zero, their energies agreed within 0.13 meV per atom in nine of ten, but about one magnetic run in fifty ended in another state."}, "notes": ["A learned potential took the relaxation's first steps, and DFT finished it. No distortion of lower symmetry was looked for, except any that an order of spins or orbitals brings, so the crystal may be unstable against one.", "The values with spin–orbit coupling rest on a further run, with no atom moved. All the others leave it out.", "The hull is built from a list of measured and predicted phases of these elements, in the same method. Most of those were relaxed by a learned potential and then loosely by DFT, which in a few left the potential's cell as it was.", "In our tests the cohesive energies of 22 transition metals missed by 0.4 eV per atom on average, and a compound carries its elements' errors in proportion.", "The states at the Fermi level are averaged over about 0.1 eV.", "A label such as Ta1 counts that element's sites, in the structure's order.", "The formation energy is relative to bcc Ta, diamond Si and graphite.", "Our list of phases has no other structure of this formula, so none was compared."], "structure": {"cell": {"a": 3.155, "c": 17.813}, "sites": [["Ta", "2a", 0, 0, 0], ["Ta", "4f", "1/3", "2/3", 0.1415], ["Si", "2b", 0, 0, 0.25], ["C", "4f", "1/3", "2/3", 0.5728]], "relaxed_in": "r²SCAN", "before_relaxation": {"source": "a calculated one from the Open Quantum Materials Database", "space_group": "P6_3/mmc", "cell": {"a": 3.155, "c": 18.007}, "sites": [["Ta", "2a", 0, 0, 0], ["Ta", "4f", "1/3", "2/3", 0.1409], ["Si", "2b", 0, 0, 0.25], ["C", "4f", "1/3", "2/3", 0.5726]]}}, "values": {"formation_energy_eV_per_atom": -0.58, "energy_above_hull_meV_per_atom": 77, "cohesive_energy_eV_per_atom": 7.87, "band_gap_eV": 0.0, "states_at_fermi_level_per_eV_per_atom": 0.47, "unenhanced_sommerfeld_coefficient_mJ_per_K2_per_mol_of_atoms": 1.1, "density_g_per_cm3": 12.87, "volume_Å3_per_atom": 12.79, "magnetic_order": "none", "formation_energy_with_spin_orbit_eV_per_atom": -0.576, "band_gap_with_spin_orbit_eV": 0.0, "states_at_fermi_level_with_spin_orbit_per_eV_per_atom": 0.48, "dimensions_of_bonding": 3, "is_polar": false, "nearest_neighbours_Å": {"Ta–C": 2.19, "Ta–Si": 2.66}, "neighbours": {"Ta1": "6 C at 2.24 Å and 12 Ta (6 at 3.11 and 6 at 3.15 Å) [TaC₆ octahedron]", "Ta2": "3 C at 2.19 Å, 3 Si at 2.66 Å and 9 Ta (3 at 3.11 and 6 at 3.15 Å)", "Si": "6 Ta at 2.66 Å [distorted trigonal prism]", "C": "6 Ta (3 at 2.19 and 3 at 2.24 Å) [CTa₆ octahedron]"}, "shortest_distances_of_other_pairs_Å": {"Si–Si": 3.15}, "lowest_mixture_of_other_formulas": [{"formula": "Ta6C5", "space_group": "P3_112", "share_of_atoms": 0.733, "formation_energy_eV_per_atom": -0.718, "structure_is_by_analogy": true}, {"formula": "TaSi2", "space_group": "P6_422", "share_of_atoms": 0.229, "formation_energy_eV_per_atom": -0.46, "structure_is_from": "the Materials Project"}, {"formula": "Ta5Si3", "space_group": "I4/mcm", "share_of_atoms": 0.038, "formation_energy_eV_per_atom": -0.669, "structure_is_from": "the Materials Project"}], "energy_above_that_mixture_meV_per_atom": 77}, "notes_on_the_results": {"notes": ["Through its 6 C, Ta1 shares edges with 12 Ta, and corners with 6 Ta (Ta–C–Ta 178°). Through its 3 C, Ta2 shares edges with 3 Ta, and corners with 9 Ta (Ta–C–Ta 92 to 178°). That count leaves out Si.", "No lower state came from starting with parallel or opposed spins."]}, "run_times": {"relaxation_and_ground_state": ["The learned potential PET-MAD, first guess at the structure, which DFT may not use (12 atoms): 9 s on 4 vCPUs (Intel Xeon).", "r²SCAN single point, 10 runs (12 atoms): from 4 s (288 k-points, light settings) to 40 s (242 k-points, spin-polarised, light settings) on 4 vCPUs, summing to 2.6 min.", "r²SCAN single point, 2 runs (24 atoms, 144 k-points, spin-polarised, light settings): 12 to 14 s each on 16 vCPUs.", "r²SCAN relaxation (12 atoms, 432 k-points, 6 steps): 16 s on 4 vCPUs (Intel Xeon 6975P-C).", "r²SCAN relaxation (12 atoms, 768 k-points, 6 steps): 6 s on 16 vCPUs (AMD EPYC 9R45).", "r²SCAN single point with band energies (12 atoms, 441 k-points, bands at 153 k-points): 20 s on 4 vCPUs (Intel Xeon 6975P-C).", "r²SCAN single point with density of states (12 atoms, 162 k-points, 1,296-point k-mesh for the density of states): 14 s on 4 vCPUs (Intel Xeon 6975P-C).", "r²SCAN+SOC single point with density of states (12 atoms, 162 k-points, 1,296-point k-mesh for the density of states): 29 s on 4 vCPUs (AMD EPYC).", "Together these used 25 vCPU-minutes."]}}